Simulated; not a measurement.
{"formula": "CsRbSeS", "space_group": "P3m1", "property": "electric field gradients and quadrupole couplings", "method": {"name": "r²SCAN+rVV10", "program": "dft", "known_error": "In our tests on 74 crystals, 83 quadrupole couplings of various elements lay typically 10% from the measured ones, and within 25% four times in five, though small ones can be far off."}, "notes": ["The gradients are for atoms at rest. Vzz is the tensor's principal value of largest size. A coupling is the size of eQVzz/h, for the isotope's tabulated quadrupole moment Q (Stone, IAEA, INDC(NDS)-0833, 2021).", "The remaining notes are on the crystal's structure and ground state.", "The gap in r²SCAN+rVV10 is typically 20 to 30% too narrow, by our tests."], "values": {"sites": {"Cs": {"Vzz_1e21_V_per_m2": 0.64, "asymmetry": 0.0, "isotope": "133Cs", "quadrupole_coupling_size_MHz": 0.053, "highest_NQR_line_MHz": 0.011}, "Rb": {"Vzz_1e21_V_per_m2": 2.75, "asymmetry": 0.0, "Vzz_axis": "along c", "isotope": "87Rb", "quadrupole_coupling_size_MHz": 8.89, "highest_NQR_line_MHz": 4.44}, "Se": {"Vzz_1e21_V_per_m2": 63.5, "asymmetry": 0.0}, "S": {"Vzz_1e21_V_per_m2": 27.4, "asymmetry": 0.0, "isotope": "33S", "quadrupole_coupling_size_MHz": 46.0, "highest_NQR_line_MHz": 23.0}}}, "structure": {"cell": {"a": 5.433, "c": 5.998}, "sites": [["Cs", "1a", 0, 0, 0], ["Rb", "1b", "1/3", "2/3", 0.466], ["Se", "1c", "2/3", "1/3", 0.6744], ["S", "1c", "2/3", "1/3", 0.2938]], "relaxed_in": "r²SCAN+rVV10", "starting_structure": "a calculated one from the Alexandria database"}, "ground_state": {"method": "r²SCAN+rVV10", "program": "dft", "energy_above_hull_meV_per_atom": 28, "magnetic_order": "none"}, "run_times": {"this_property": ["r²SCAN+rVV10 single point with electric field gradients (4 atoms, 336 k-points): 19 s on 4 vCPUs (Intel Xeon)."]}}